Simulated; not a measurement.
{"material": "amorphous AlNdO₃ on 4H-SiC", "family": "amorphous insulators on GaN and silicon carbide", "design": {"channel": "4H-SiC", "host": "Al", "guest": "Nd", "share": 0.5, "nitrogen": 0}, "what": "one cell of amorphous AlNdO₃", "formula": "Al21Nd21O63", "method": "Quenched from the melt with the learned potential PET-MAD, which also gave the vibrations, and relaxed with its cell in r²SCAN (our DFT code). The gap with vibrations is from one snapshot, so its difference from the gap at rest is noisy. A gap is at Γ. It passes over one filled level for every 20 anions, and up to as many empty ones that are spread over fewer than ten atoms. The optical permittivity is from r²SCAN in VASP.", "check_against_measurements": {"summary": "Barriers for holes were compared with 18 photoemission values from three groups, mostly of simple oxides on GaN. A change of insulator within one group's values was 0.63 eV off, against 1.03 eV for predicting no change, but among the metal oxides alone it was hardly better than predicting no change. Barriers for electrons failed the same check (1.6 eV off, no better than no change), and oxynitrides, the interface's own dipole and the other properties are unchecked.", "properties": {"barrier for holes": {"bar": "missed, with an error in a change of 0.63 eV, where 0.5 was allowed and predicting no change gives 1.03", "least_change_taken_as_resolved": "0.65 eV"}}, "failed": {"barrier for electrons": "an error in a change of 1.63 eV, against a bar of 0.50 and 1.60 for predicting no change"}}, "known_limit": "Against 12 measured cases on GaN and SiC, ten of this method's conduction edges were within about 0.8 eV, as often high as low. MgO's was about 3 eV too low, and that of an oxide of Al and Ti 1.5 eV too high. So a change in the barrier for electrons between insulators was no better than predicting none. Where our DFT code holds a lanthanide's 4f shell in the core, it uses pslibrary's PAW files with an added f projector. That projector was set by agreement with VASP, so a repeat in VASP isn't wholly independent.", "caveats": ["The learned potential treated Nd as La. DFT has Nd with its 4f shell in the core, so the edges leave out any 4f levels.", "By our own rule, a cell is partly crystallised if its cations' strongest Bragg peak is over half a perfect crystal's. Glassy ones have 0.15 to 0.4 of it, and some lie between.", "The hybrid's gaps of these glasses can miss those of real films by about 2 eV either way. Silica's is 9.9 eV against a measured 8.9 (Afanas'ev and Stesmans, 2000), and MgO's barriers on GaN are 2.3 eV for holes and 0.1 for electrons, against a measured 1.2 and 2.8 (Supardan and colleagues, 2019)."], "quench_ps": 13.8, "partly_crystallised": false, "density_g_cm3": 5.202, "optical_permittivity_zz": 3.441, "gap_ev": {"r2scan": 4.152, "hse06": 5.154, "dielectric_dependent_pbe0": 6.264, "dielectric_dependent_pbe0_with_vibrations": 6.143}, "cations": {"Al": {"anions_around": 4.19, "median_bond_angstrom": 1.766}, "Nd": {"anions_around": 6.905, "median_bond_angstrom": 2.444}}, "largest_force_left_ev_angstrom": 0.03, "structure_from_learned_potential": {"lattice_angstrom": [[11.569, 0.0, 0.0], [0.0, 11.569, 0.0], [0.0, 0.0, 11.569]], "sites_fractional": [["O", 0.5662, 0.3476, 0.0705], ["Nd", 0.2866, 0.1173, 0.3587], ["O", 0.5119, 0.9875, 0.037], ["O", 0.0653, 0.8617, 0.6223], ["O", 0.6866, 0.2251, 0.9179], ["O", 0.9117, 0.9662, 0.2097], ["Al", 0.0757, 0.7176, 0.6726], ["Al", 0.1356, 0.4002, 0.3969], ["Nd", 0.5956, 0.2658, 0.396], ["Al", 0.3859, 0.8355, 0.4337], ["Al", 0.827, 0.8584, 0.8421], ["Al", 0.7954, 0.9037, 0.5582], ["Al", 0.8604, 0.4437, 0.3527], ["O", 0.6735, 0.9971, 0.5097], ["O", 0.2698, 0.2551, 0.0565], ["O", 0.8674, 0.9705, 0.4377], ["Al", 0.1685, 0.3381, 0.6782], ["O", 0.882, 0.7399, 0.9383], ["O", 0.4062, 0.6474, 0.6796], ["Nd", 0.4988, 0.8014, 0.192], ["O", 0.2411, 0.9714, 0.8308], ["O", 0.4907, 0.8263, 0.8542], ["Nd", 0.1056, 0.7813, 0.9658], ["Al", 0.3392, 0.6181, 0.0419], ["O", 0.1179, 0.151, 0.2328], ["O", 0.7236, 0.957, 0.9106], ["O", 0.7188, 0.7549, 0.7838], ["O", 0.0469, 0.5712, 0.9452], ["O", 0.9915, 0.3685, 0.3371], ["Nd", 0.9186, 0.1789, 0.2525], ["Nd", 0.8769, 0.3279, 0.9151], ["Al", 0.9556, 0.897, 0.3352], ["O", 0.6686, 0.5691, 0.6526], ["Nd", 0.3527, 0.8498, 0.7142], ["O", 0.1908, 0.0449, 0.5347], ["O", 0.2593, 0.8018, 0.5076], ["O", 0.4436, 0.2304, 0.8828], ["O", 0.5254, 0.4416, 0.3266], ["Al", 0.7757, 0.6795, 0.6674], ["O", 0.6671, 0.9001, 0.257], ["Nd", 0.0902, 0.0534, 0.7291], ["O", 0.4578, 0.1387, 0.4951], ["Nd", 0.336, 0.0833, 0.9608], ["Nd", 0.95, 0.4702, 0.6382], ["O", 0.8328, 0.509, 0.0361], ["Nd", 0.6641, 0.5092, 0.1714], ["O", 0.5759, 0.4175, 0.8114], ["Al", 0.7268, 0.9899, 0.3599], ["O", 0.7224, 0.1265, 0.3009], ["O", 0.6367, 0.772, 0.0407], ["Al", 0.7969, 0.6623, 0.394], ["O", 0.473, 0.8842, 0.5451], ["O", 0.2836, 0.429, 0.7244], ["Nd", 0.1965, 0.4148, 0.9273], ["O", 0.8332, 0.9384, 0.6986], ["O", 0.4788, 0.5914, 0.0944], ["O", 0.4138, 0.7041, 0.3614], ["O", 0.0412, 0.3291, 0.0612], ["O", 0.0998, 0.8896, 0.3646], ["O", 0.9631, 0.9308, 0.9029], ["Al", 0.53, 0.0216, 0.5599], ["O", 0.7723, 0.3145, 0.6805], ["O", 0.1043, 0.0989, 0.9911], ["O", 0.2435, 0.5146, 0.1034], ["O", 0.9237, 0.1457, 0.8313], ["O", 0.7595, 0.3506, 0.2927], ["Al", 0.8946, 0.5903, 0.9196], ["Nd", 0.2003, 0.7203, 0.2865], ["Al", 0.5638, 0.3154, 0.9229], ["Nd", 0.7314, 0.1149, 0.7536], ["O", 0.0559, 0.3614, 0.7799], ["O", 0.1099, 0.3578, 0.5419], ["Al", 0.9548, 0.0709, 0.9639], ["Nd", 0.8232, 0.7999, 0.1356], ["O", 0.327, 0.5826, 0.8922], ["Al", 0.5929, 0.8879, 0.9487], ["O", 0.2587, 0.3233, 0.3492], ["Al", 0.1303, 0.2081, 0.0944], ["O", 0.8858, 0.7666, 0.3329], ["O", 0.8416, 0.504, 0.8081], ["O", 0.229, 0.205, 0.7189], ["Al", 0.2712, 0.5884, 0.7304], ["Nd", 0.5278, 0.5784, 0.4763], ["O", 0.1893, 0.7308, 0.7798], ["Al", 0.1496, 0.9045, 0.5053], ["O", 0.5344, 0.0715, 0.7027], ["O", 0.8329, 0.5293, 0.4755], ["O", 0.9288, 0.6762, 0.6839], ["O", 0.0458, 0.7263, 0.1463], ["O", 0.557, 0.3781, 0.5732], ["O", 0.765, 0.7561, 0.532], ["Nd", 0.6343, 0.1346, 0.1108], ["O", 0.6544, 0.651, 0.3355], ["O", 0.4763, 0.1965, 0.2436], ["O", 0.1378, 0.583, 0.6378], ["Nd", 0.5506, 0.6336, 0.8376], ["Nd", 0.0232, 0.5196, 0.1551], ["Al", 0.6611, 0.4173, 0.6817], ["O", 0.2949, 0.7554, 0.0914], ["O", 0.3669, 0.9267, 0.3152], ["O", 0.8515, 0.5648, 0.2611], ["Nd", 0.423, 0.2542, 0.6815], ["O", 0.8652, 0.149, 0.0625], ["O", 0.1403, 0.543, 0.3401], ["Nd", 0.3832, 0.3787, 0.1948]]}, "structure_after_r2scan": {"lattice_angstrom": [[11.328, 0.105, -0.069], [0.105, 11.696, 0.311], [-0.069, 0.311, 11.101]], "sites_fractional": [["O", 0.6052, 0.3359, 0.0915], ["Nd", 0.2864, 0.126, 0.3774], ["O", 0.51, 0.9875, 0.0295], ["O", 0.01, 0.8124, 0.5435], ["O", 0.6945, 0.2226, 0.9048], ["O", 0.9158, 0.9396, 0.1358], ["Al", 0.0567, 0.7084, 0.6599], ["Al", 0.1525, 0.4038, 0.4015], ["Nd", 0.5926, 0.2725, 0.4069], ["Al", 0.3811, 0.854, 0.4432], ["Al", 0.8459, 0.8578, 0.8343], ["Al", 0.8732, 0.8859, 0.5462], ["Al", 0.8645, 0.4727, 0.3486], ["O", 0.6602, 0.0508, 0.5242], ["O", 0.2578, 0.2451, 0.0652], ["O", 0.8685, 0.9763, 0.4099], ["Al", 0.1761, 0.307, 0.6929], ["O", 0.9201, 0.7303, 0.9156], ["O", 0.4013, 0.6317, 0.6577], ["Nd", 0.5044, 0.8292, 0.2012], ["O", 0.2505, 0.9449, 0.8616], ["O", 0.499, 0.8125, 0.8484], ["Nd", 0.1233, 0.796, 0.9603], ["Al", 0.3396, 0.6134, 0.0286], ["O", 0.1016, 0.145, 0.266], ["O", 0.7314, 0.9483, 0.8972], ["O", 0.7365, 0.7522, 0.7826], ["O", 0.0065, 0.5098, 0.9472], ["O", 0.9981, 0.3917, 0.3487], ["Nd", 0.9119, 0.2201, 0.2697], ["Nd", 0.8875, 0.3058, 0.9237], ["Al", 0.9474, 0.9044, 0.2866], ["O", 0.6676, 0.5758, 0.6375], ["Nd", 0.3409, 0.8235, 0.723], ["O", 0.1499, 0.0287, 0.5497], ["O", 0.2482, 0.8082, 0.5073], ["O", 0.4475, 0.2544, 0.921], ["O", 0.5103, 0.4455, 0.3214], ["Al", 0.7719, 0.6809, 0.6561], ["O", 0.6441, 0.9461, 0.2703], ["Nd", 0.0883, 0.0325, 0.7571], ["O", 0.4358, 0.1659, 0.5236], ["Nd", 0.3352, 0.0918, 0.9545], ["Nd", 0.951, 0.4493, 0.632], ["O", 0.7557, 0.5775, 0.9889], ["Nd", 0.6549, 0.5113, 0.1725], ["O", 0.5801, 0.4223, 0.8147], ["Al", 0.7141, 0.0171, 0.382], ["O", 0.728, 0.1514, 0.3091], ["O", 0.6337, 0.7778, 0.0507], ["Al", 0.7875, 0.6911, 0.3973], ["O", 0.4505, 0.9146, 0.5652], ["O", 0.2839, 0.4095, 0.7384], ["Nd", 0.1823, 0.4043, 0.9322], ["O", 0.8703, 0.9411, 0.6884], ["O", 0.4843, 0.5596, 0.0429], ["O", 0.4207, 0.7282, 0.3721], ["O", 0.0311, 0.3157, 0.0891], ["O", 0.0944, 0.8936, 0.3316], ["O", 0.9745, 0.9287, 0.9059], ["Al", 0.5172, 0.0454, 0.5865], ["O", 0.7869, 0.3116, 0.6514], ["O", 0.1024, 0.0821, 0.0166], ["O", 0.2514, 0.5028, 0.0932], ["O", 0.9233, 0.1323, 0.8508], ["O", 0.7591, 0.3739, 0.3208], ["Al", 0.8792, 0.5854, 0.8838], ["Nd", 0.2093, 0.7286, 0.2881], ["Al", 0.583, 0.3209, 0.9367], ["Nd", 0.746, 0.1117, 0.742], ["O", 0.0534, 0.3346, 0.7823], ["O", 0.1289, 0.3476, 0.5491], ["Al", 0.9459, 0.0433, 0.0075], ["Nd", 0.8339, 0.7462, 0.1058], ["O", 0.2812, 0.6113, 0.8751], ["Al", 0.5928, 0.8901, 0.94], ["O", 0.2597, 0.323, 0.3325], ["Al", 0.1238, 0.1909, 0.1164], ["O", 0.8772, 0.7741, 0.3074], ["O", 0.8179, 0.4712, 0.7947], ["O", 0.2455, 0.1828, 0.7555], ["Al", 0.2804, 0.5625, 0.72], ["Nd", 0.5179, 0.573, 0.4783], ["O", 0.1295, 0.8002, 0.7502], ["Al", 0.1262, 0.9, 0.4859], ["O", 0.5366, 0.0887, 0.7342], ["O", 0.8549, 0.563, 0.4666], ["O", 0.9206, 0.6421, 0.6973], ["O", 0.0621, 0.7066, 0.1393], ["O", 0.565, 0.384, 0.5803], ["O", 0.7692, 0.7762, 0.527], ["Nd", 0.6412, 0.1219, 0.1204], ["O", 0.6538, 0.6559, 0.3294], ["O", 0.4724, 0.1894, 0.2578], ["O", 0.1397, 0.5825, 0.6524], ["Nd", 0.5878, 0.6295, 0.866], ["Nd", 0.0517, 0.5131, 0.1623], ["Al", 0.6835, 0.4243, 0.691], ["O", 0.3134, 0.7427, 0.0995], ["O", 0.3593, 0.9461, 0.3163], ["O", 0.8579, 0.56, 0.2151], ["Nd", 0.4444, 0.2729, 0.7079], ["O", 0.8573, 0.1543, 0.085], ["O", 0.1652, 0.5474, 0.3477], ["Nd", 0.3949, 0.3591, 0.1756]]}, "run_times": ["r²SCAN and HSE06 on the channel's crystal in our DFT code (8 atoms): 8 s on 16 vCPUs (Intel Xeon).", "melt, quench and vibrations of the glass with PET-MAD, 6 runs (105 atoms): 1,451 to 5,442 s each on 4 vCPUs (AMD EPYC, Intel Xeon).", "r²SCAN relaxation of the glass in our DFT code, 6 runs (105 atoms): 212 to 627 s each on 16 vCPUs (AMD EPYC, Intel Xeon).", "levels of the glass in our DFT code, once with HSE06 and twice with dielectric-dependent PBE0, 6 runs (105 atoms): 181 to 451 s each on 16 vCPUs (AMD EPYC).", "melt and quench of the insulator on the channel with PET-MAD, 10 runs (280 atoms): 834 to 1,718 s each on 16 vCPUs (AMD EPYC).", "r²SCAN relaxation of the stack in our DFT code, 10 runs (376 atoms): 220 to 692 s each on 16 vCPUs (AMD EPYC, Intel Xeon)."]}